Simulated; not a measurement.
{"formula": "KMnCrF6", "space_group": "P-31c", "property": "refractive index and optical absorption", "method": {"name": "r²SCAN+U by independent particles, moved to HSE06's gap, without excitons, local fields, phonons or spin–orbit coupling", "program": "dft", "known_error": "We have no test on magnets, and in our tests on 54 other crystals with direct gaps over 1.2 eV, it missed the refractive index measured below the gap by 3% on average."}, "notes": ["In a magnet one shift for all transitions is crude, and those within an ion's own shell, which colour many such crystals, are missing.", "The onsets share the error of HSE06's gap. In our tests on 44 magnetic insulators of 3d metals, HSE06 missed the measured gap, mostly an edge of absorption, by 0.7 eV on average, and was usually too wide.", "Coordinates of k are in the reciprocal axes of the conventional cell.", "The remaining notes are on the crystal's structure and ground state.", "In our tests on five chlorides and bromides, the gap in r²SCAN with a U was up to 1.5 eV too narrow. We have tested no fluoride, whose gap may be several eV too narrow.", "r²SCAN+U can choose the wrong magnetic order, or give one to a crystal that really has none."], "caution": "Some of these results are doubtful; see the notes after them.", "structure": {"cell": {"a": 5.43, "c": 11.156}, "sites": [["K", "2b", 0, 0, 0], ["Mn", "2c", "1/3", "2/3", 0.25], ["Cr", "2d", "2/3", "1/3", 0.25], ["F", "12i", 0.0284, 0.3861, 0.6541]], "relaxed_in": "r²SCAN+U (U = 1.7 eV on Mn and 1 eV on Cr)", "starting_structure": "a calculated one from the Alexandria database"}, "values": {"refractive_index_at_long_wavelengths": 1.44, "electronic_permittivity": 2.07, "refractive_index_at_589_nm": 1.45, "refractive_index_at_589_nm_by_polarisation": {"across c": 1.46, "along c": 1.43}, "birefringence_at_long_wavelengths": 0.025, "birefringence_at_589_nm": 0.027, "abbe_number": 65, "onset_of_direct_absorption_at_1_per_μm_eV": 5.11, "onset_above_band_gap_eV": 0.01, "onset_of_direct_absorption_at_10_per_μm_eV": 5.21, "direct_absorption_at_589_nm_per_μm": 0, "efficiency_of_an_ideal_solar_cell_0.5_μm_thick_by_direct_absorption_percent": 0.0}, "ground_state": {"method": "r²SCAN+U", "program": "dft", "energy_above_hull_meV_per_atom": 10, "magnetic_order": "ferromagnetic", "kind_of_order_is_decided_in_this_method": false}, "notes_on_the_results": {"notes": ["Every transition is moved up by 1.44 eV, which makes the least direct gap 5.11 eV, as in HSE06. That is also its band gap, to within 0.02 eV.", "The transition across r²SCAN+U's least direct gap, at a point near k = (0.65, −0.33, 0.1), is weak: its Kane energy 2|p|²/m is 0.01 eV, as a mean over polarisations (0.02 across c and 0.00 along c). That is summed over the 2 transitions within about 0.03 eV of the lowest. No transition at that point up to 3.0 eV higher has a mean Kane energy of 1 eV. But absorption is strong just above that gap, so the transition across the least direct gap doesn't describe the edge.", "Some polarisation reaches 1 per μm at 5.11 eV, but from 5.36 to 5.75 eV none does, and only at 5.84 eV do they all. By axis, it is first reached at 5.11 eV across c and 5.75 eV along c. In between, the strongest absorption falls back to 0.00 per μm, at 5.50 eV.", "Up to 12 eV, the mean ε₂, smoothed by 0.1 eV, has 6 peaks, of which the lowest in energy and the most prominent are 0.34 at 5.2 eV, 1.8 at 8.6 eV, 2.6 at 10.0 eV and 2.2 at 11.2 eV.", "A weaker band lies below the main absorption, and the onset at 1 per μm may be either's.", "The remaining notes are on the crystal's structure and ground state.", "The crystal lies 10 meV per atom above another structure of this formula, one from our own calculations in space group F-43m.", "The magnetic order is undecided, since the lowest states are too close to rank with confidence."]}, "run_times": {"this_property": ["HSE06 single point with band energies (18 atoms, 32 k-points, bands at 2 k-points, spin-polarised): 63 s on 16 vCPUs (Intel Xeon).", "r²SCAN+U single point with independent-particle optics (18 atoms, 196 k-points, 167 bands, k·p interpolation between the k-points, spin-polarised): 46 s on 16 vCPUs (AMD EPYC).", "r²SCAN+U single point with independent-particle optics (18 atoms, 196 k-points, 1 k-point for the optics, 53 empty bands, spin-polarised): 28 s on 16 vCPUs (AMD EPYC).", "Together these used 37 vCPU-minutes."]}}